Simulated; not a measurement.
{"formula": "MgCoNi", "space_group": "Amm2", "property": "orbital make-up of the electronic states", "method": {"name": "r²SCAN, with Löwdin's projections of the states", "program": "our DFT code", "known_error": "In our tests on 61 crystals, our DFT code and VASP agreed within 0.05 eV on a centre and 1 point on a share nine times in ten, but another choice of orbitals often changes a share by 10 to 60% of itself, and typically moves a centre by 0.1 eV, or by 0.3 for an early metal's d and 0.7 for a metal's p."}, "notes": ["Our DFT code projects the states on free atoms' orbitals, made orthogonal by Löwdin's method, and our own script averages over energy, so counts and shares are approximate.", "A shell's centre is the mean energy of the middle 80% of its filled states, over all its element's atoms, and its marks are the means around their 10% and 90% points. Its count includes its share of the bonds, so a formally empty shell has one too.", "Energies are from the Fermi level, and states are counted down to −12 eV. A shell may have gaps between its marks, so its centre is a mean and needn't be a level. Weight in a distant band can pull a mark far out, and the centre too.", "Densities of states are of both spins, and are converged to about 5%, except beside narrow peaks and in dips. Those at the Fermi level are averaged over about 0.1 eV, so beside a steep edge they take in its tail.", "The rest of the states lies in shells that aren't named, such as most elements' outer s, or in no orbital, as between the atoms. Most metals' empty p shells aren't projected on, so their neighbours' counts and shares take in part of that weight.", "The remaining notes are on the crystal's structure and ground state.", "r²SCAN puts the magnetic metals Cr, Fe and Co too low in energy beside many of their compounds, so one that has been made can seem unstable, most of all where that element is among its competing phases.", "r²SCAN can give a metal moments that are too large, or that the real one lacks, and can choose the wrong order."], "structure": {"cell": {"a": 7.687, "b": 4.777, "c": 8.511}, "sites": [["Mg", "4c", 0.1888, 0, 0], ["Mg", "4c", 0.3156, 0, 0.3333], ["Co", "4c", 0.2465, 0, 0.6709], ["Co", "4d", 0, 0.2419, 0.2461], ["Ni", "2a", 0, 0, 0.491], ["Ni", "2b", 0.5, 0, 0.8375], ["Ni", "4e", 0.5, 0.2466, 0.0827]], "relaxed_in": "r²SCAN", "starting_structure": "a calculated one from the Materials Project"}, "values": {"filled_shells": {"Co 3d": {"electrons_per_atom": 7.9, "centre_eV": -2.67, "lower_mark_eV": -4.4, "upper_mark_eV": -0.8}, "Ni 3d": {"electrons_per_atom": 8.9, "centre_eV": -2.03, "lower_mark_eV": -3.6, "upper_mark_eV": -0.7}}, "states_at_the_fermi_level_per_eV_per_atom": 0.62, "mean_states_per_eV_per_atom_in_ranges_from_the_fermi_level": {"−1.5 to 0 eV": 1.14, "−0.3 to 0 eV": 0.73, "0 to 0.3 eV": 0.73, "0 to 1.5 eV": 0.7}, "shares_at_the_fermi_level_percent": {"Co 3d": 40, "Ni 3d": 34, "the rest": 26}, "states_at_the_fermi_level_per_eV_per_atom_of_its_element": {"Co 3d": 0.75, "Ni 3d": 0.63}}, "ground_state": {"method": "r²SCAN", "program": "our DFT code", "energy_above_hull_meV_per_atom": 27, "magnetic_order": "ferromagnetic"}, "notes_on_the_results": {"notes": ["Within 1.5 eV of the Fermi level the density of states, per eV and atom and averaged over about 0.1 eV, is highest (1.72) at −1.40 eV. Within 1.5 eV of the Fermi level it is lowest (0.43) at the upper end of that range."]}, "run_times": {"this_property": ["Our DFT code, r²SCAN single point with density of states (12 atoms, 405 k-points, 2,304-point k-mesh for the density of states, spin-polarised): 2.7 min on 16 vCPUs (AMD EPYC)."]}}